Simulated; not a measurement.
{"material": "amorphous SiO₂/largely crystalline HfO₂ with an oxide layer of 50% Pa and 50% Ti, at 3.6×10¹⁴ cations/cm²", "family": "thinner and thicker dipole layers between amorphous silica and largely crystalline hafnia", "design": {"dopant": "Pa", "codopant": "Ti", "share": 50, "cations": 4}, "added_cations_1e14_per_cm2": {"Pa": 1.81, "Ti": 1.81}, "method": "Learned potentials made this structure. NEP89 quenched the two films, and PET-MAD relaxed them, and then, with every mass set to 25 u, melted the middle of the stack at 5000 K, held it at 3200 K for 4.5 ps, cooled it to 1400 K in 9 ps and then to 100 K, and relaxed it. r²SCAN at 500 eV (PAW, Γ point, dipole correction) then relaxed it for up to 12 steps, towards 0.12 eV/Å. Atoms tagged 0 stayed where the potentials put them, and those tagged 2 moved as one body. The undoped stacks' and crystalline oxides' values were calculated beforehand in the DFT code, with the same PAW files. A threshold shift is the vacuum step of a blank, which is the same stack with a layer of HfO₂, less this stack's. The blank's layer has as many cations as this one. What HSE06 adds to the blank is taken from a blank with eight. No cell was tested for whether bonds still join the silica to the hafnia.", "check_against_measurements": "At this dose the method failed its check. With La, Al and Y, mean shifts from the blank were 0.165 V off, where predicting no shift gives 0.166, though the three came out in the measured order. From the stack with no layer, which wasn't the check's zero, they were 0.05 V off. The measured values were interpolated or scaled from other doses, and the other elements and quantities are unchecked at this one. No measured shift was compared for Pa. Measured with Ti alone, in other stacks: about +0.25 V for 1 nm of its oxide (Maeng et al., Applied Physics Letters 96, 082905, 2010).", "limits": "There is no silicon channel, gate metal or fixed charge, and the layer was put at the interface by hand. The potentials have no explicit long-range electrostatics. PET-MAD's energies favour large dipoles more than r²SCAN's do, so it probably exaggerates differences between layers. The slab's free faces can set its gap. The melt's height is fixed by an assumed volume for each oxide, which the added thickness mostly repeats.", "note": "This is one small glass. Its step scatters from glass to glass by 0.6 to 1.2 V, depending on the layer, so only the mean of many is a prediction. A state's shares are as the DFT code divides it among the atoms, and another division would give other shares.", "zero_of_the_shifts": "The blank only adds HfO₂ to HfO₂, which should shift nothing, yet its vacuum step lies 0.21 ± 0.05 V from that of the stack with no layer, for an unknown cause. So the zero of these shifts is unsure by about that much, and those from the blank were mostly more negative than the measured ones. This layer's mean shift is negative from the blank and positive from the stack with no layer, so the calculation doesn't show which way it moves a threshold.", "threshold_shift_of_all_cells_V": {"mean": -0.113, "standard_error": 0.058, "cells": 128, "mean_from_the_stack_with_no_layer": 0.1}, "r2SCAN": {"vacuum_step_hafnia_less_silica_eV": -0.927, "slab_gap_eV": 2.58, "highest_filled_state_shares": {"O": 0.95, "Si": 0.0, "Hf": 0.05, "Pa": 0.0, "Ti": 0.0}, "lowest_empty_state_shares": {"O": 0.12, "Si": 0.0, "Hf": 0.01, "Pa": 0.84, "Ti": 0.02}, "threshold_shift_V": -0.059, "largest_force_left_eV_per_angstrom": 0.114, "dopants": {"Pa": {"effective_coordination_number": 4.87, "oxygen_bond_angstrom": 2.13, "share_of_its_oxygens_on_Si": 0.18, "share_of_its_oxygens_on_Hf": 0.91}, "Ti": {"effective_coordination_number": 4.53, "oxygen_bond_angstrom": 1.873, "share_of_its_oxygens_on_Si": 0.5, "share_of_its_oxygens_on_Hf": 0.6}}, "Si_O_Si_bridges": 40, "oxygens_on_one_Si": 16, "O_O_bonds": 0}, "structure_from_the_learned_potentials": {"cell_angstrom": [10.5, 10.5, 28.0], "elements": "O O Si O O O O O O Si Si O Si Si Si O O O Si O O O Si O O O Si Si O O Si O O O Si O Si O O Si O O O O O Si O Si O Si Si O O Si Si Si O O O O O Si O O O O Si Si O O O O Hf Hf O Hf O O Hf O Hf O O Hf Hf O Hf O Hf O O O O O O Hf O O O O O Hf O Hf O O Hf Hf O O Hf O O O O O O O O O Hf O O O O Hf O O Hf Hf Hf O O Hf O Hf Hf O O O O O Hf O Pa Ti O O O O Pa O O O O O Ti", "tags": "1000010001111101010001000001111010010001110111011001110010010001001010101112121211112221212222111111221111212121222121221211221211112222222211221111111111111", "positions_angstrom": [[4.937, 4.324, 10.078], [2.27, 1.735, 8.371], [4.449, 5.534, 6.174], [8.019, 7.15, 5.181], [8.524, 3.012, 6.405], [8.385, 2.546, 17.308], [5.318, 6.712, 5.433], [0.569, 9.319, 8.621], [6.514, 10.289, 7.671], [2.883, 0.772, 9.549], [0.928, 7.888, 12.204], [5.935, 8.554, 9.793], [9.995, 6.161, 13.991], [1.294, 1.996, 11.716], [6.81, 8.898, 8.489], [9.948, 4.587, 14.255], [5.598, 1.404, 5.808], [8.335, 9.052, 9.093], [6.651, 0.181, 6.073], [6.735, 7.722, 7.379], [9.37, 0.597, 7.825], [6.232, 2.495, 11.687], [8.494, 4.187, 7.518], [1.124, 5.967, 8.297], [9.398, 8.479, 6.872], [2.342, 7.92, 7.15], [1.857, 1.486, 6.783], [0.1, 3.767, 9.785], [4.221, 1.406, 10.246], [1.26, 9.633, 15.011], [8.09, 0.221, 15.21], [7.057, 4.287, 8.218], [8.443, 10.463, 16.811], [2.818, 5.676, 6.08], [5.484, 4.293, 8.563], [10.203, 6.956, 15.377], [4.62, 2.615, 6.306], [8.17, 0.663, 5.636], [8.886, 5.684, 7.102], [6.159, 8.81, 11.39], [6.288, 7.369, 15.271], [2.604, 5.854, 10.57], [1.88, 10.378, 6.552], [2.909, 7.398, 15.241], [10.497, 2.633, 10.927], [1.148, 6.229, 9.924], [4.791, 5.529, 7.769], [2.467, 8.796, 14.464], [6.588, 0.701, 14.928], [1.972, 9.331, 7.785], [1.638, 6.504, 6.83], [8.375, 9.376, 14.355], [0.903, 1.508, 13.16], [8.698, 8.473, 13.053], [9.27, 1.555, 6.501], [6.573, 7.714, 5.759], [0.943, 7.69, 10.592], [0.367, 1.914, 6.224], [4.869, 4.063, 5.574], [5.705, 10.32, 11.684], [4.868, 2.918, 7.908], [9.285, 6.987, 6.22], [3.149, 9.836, 8.777], [0.91, 0.503, 17.182], [9.59, 3.572, 8.546], [6.321, 9.27, 5.286], [5.146, 1.297, 11.598], [9.541, 9.507, 8.128], [1.827, 0.75, 10.78], [3.066, 2.214, 5.986], [1.689, 3.774, 9.337], [0.346, 6.641, 5.828], [4.75, 2.947, 17.476], [8.232, 4.11, 18.724], [0.976, 7.982, 17.913], [3.052, 0.669, 21.282], [7.327, 3.968, 14.373], [8.302, 9.761, 20.803], [4.785, 10.07, 18.665], [6.551, 7.356, 22.816], [4.574, 0.834, 15.031], [4.815, 0.932, 17.161], [10.009, 5.56, 19.104], [8.948, 3.416, 15.457], [10.052, 5.916, 21.293], [3.048, 4.542, 22.767], [8.305, 3.252, 22.389], [6.327, 3.497, 18.436], [4.803, 8.504, 22.387], [4.427, 1.576, 13.071], [1.303, 7.033, 21.001], [4.801, 1.787, 20.996], [4.802, 7.035, 20.998], [3.05, 9.793, 22.75], [4.981, 3.02, 15.473], [8.059, 9.651, 18.601], [10.247, 2.987, 18.971], [6.181, 8.66, 18.125], [2.792, 1.563, 15.328], [0.24, 2.72, 16.309], [10.05, 7.355, 22.816], [3.052, 5.916, 21.293], [3.021, 0.461, 19.223], [1.474, 9.788, 18.617], [9.124, 1.427, 14.797], [9.929, 0.176, 19.112], [6.551, 5.919, 21.29], [0.954, 1.127, 15.097], [10.056, 2.102, 22.81], [0.699, 6.463, 12.943], [8.302, 8.506, 22.388], [2.988, 3.227, 18.247], [8.307, 4.511, 20.81], [1.306, 1.786, 20.991], [1.298, 9.758, 20.803], [6.606, 0.442, 19.196], [6.554, 9.798, 22.759], [4.003, 9.44, 14.51], [4.808, 9.759, 20.804], [10.057, 4.545, 22.767], [10.123, 6.638, 17.302], [3.052, 2.099, 22.816], [6.924, 5.877, 19.085], [1.353, 5.46, 17.071], [4.798, 4.509, 20.81], [4.802, 3.252, 22.391], [8.506, 5.117, 16.893], [6.553, 4.545, 22.761], [2.872, 6.84, 17.405], [4.751, 7.264, 14.088], [1.452, 4.311, 18.738], [4.649, 5.936, 17.029], [8.301, 7.035, 20.999], [10.054, 0.667, 21.283], [6.552, 2.105, 22.812], [1.302, 8.502, 22.387], [6.552, 0.67, 21.284], [3.055, 7.353, 22.819], [10.052, 9.796, 22.758], [8.304, 1.786, 20.996], [2.5, 3.152, 11.804], [2.779, 5.883, 19.169], [1.305, 3.251, 22.389], [1.302, 4.507, 20.808], [5.597, 3.617, 13.454], [3.09, 4.148, 10.4], [4.524, 5.376, 13.59], [10.419, 5.267, 10.404], [7.706, 8.739, 11.822], [10.198, 8.87, 12.561], [6.638, 6.692, 17.226], [2.314, 8.448, 12.863], [5.322, 7.798, 12.307], [8.567, 7.83, 17.84], [3.354, 8.744, 18.004], [8.643, 6.866, 13.362], [9.973, 1.687, 17.748]]}, "structure_after_r2SCAN": {"cell_angstrom": [10.5, 10.5, 28.0], "elements": "O O Si O O O O O O Si Si O Si Si Si O O O Si O O O Si O O O Si Si O O Si O O O Si O Si O O Si O O O O O Si O Si O Si Si O O Si Si Si O O O O O Si O O O O Si Si O O O O Hf Hf O Hf O O Hf O Hf O O Hf Hf O Hf O Hf O O O O O O Hf O O O O O Hf O Hf O O Hf Hf O O Hf O O O O O O O O O Hf O O O O Hf O O Hf Hf Hf O O Hf O Hf Hf O O O O O Hf O Pa Ti O O O O Pa O O O O O Ti", "tags": "1000010001111101010001000001111010010001110111011001110010010001001010101112121211112221212222111111221111212121222121221211221211112222222211221111111111111", "positions_angstrom": [[4.891, 4.333, 10.062], [2.27, 1.735, 8.371], [4.449, 5.534, 6.174], [8.019, 7.15, 5.181], [8.524, 3.012, 6.405], [7.934, 2.271, 17.146], [5.318, 6.712, 5.433], [0.569, 9.319, 8.621], [6.514, 10.289, 7.671], [2.848, 0.757, 9.55], [0.762, 7.693, 12.256], [5.87, 8.545, 9.741], [9.795, 5.906, 13.952], [1.247, 1.954, 11.742], [6.81, 8.898, 8.489], [9.691, 4.338, 14.224], [5.598, 1.404, 5.808], [8.33, 9.054, 9.094], [6.651, 0.181, 6.073], [6.735, 7.722, 7.379], [9.37, 0.597, 7.825], [6.011, 2.531, 11.744], [8.494, 4.187, 7.518], [1.124, 5.967, 8.297], [9.398, 8.479, 6.872], [2.342, 7.92, 7.15], [1.857, 1.486, 6.783], [0.086, 3.75, 9.795], [4.201, 1.316, 10.249], [0.955, 9.481, 15.007], [7.797, -0.054, 15.182], [7.057, 4.287, 8.218], [8.119, 10.184, 16.788], [2.818, 5.676, 6.08], [5.484, 4.293, 8.563], [9.952, 6.722, 15.33], [4.62, 2.615, 6.306], [8.17, 0.663, 5.636], [8.886, 5.684, 7.102], [6.095, 8.784, 11.334], [5.702, 6.897, 15.157], [2.546, 5.883, 10.605], [1.88, 10.378, 6.552], [2.584, 7.155, 15.272], [10.477, 2.622, 10.934], [1.097, 6.221, 9.919], [4.791, 5.529, 7.769], [2.172, 8.604, 14.599], [6.284, 0.4, 14.957], [1.972, 9.331, 7.785], [1.638, 6.504, 6.83], [8.072, 9.097, 14.329], [0.77, 1.435, 13.154], [8.518, 8.226, 13.044], [9.27, 1.555, 6.501], [6.573, 7.714, 5.759], [0.826, 7.648, 10.636], [0.367, 1.914, 6.224], [4.869, 4.063, 5.574], [5.919, 10.359, 11.606], [4.868, 2.918, 7.908], [9.285, 6.987, 6.22], [3.149, 9.836, 8.777], [0.479, 0.241, 17.133], [9.59, 3.572, 8.546], [6.321, 9.27, 5.286], [5.095, 1.206, 11.605], [9.541, 9.507, 8.128], [1.79, 0.732, 10.781], [3.066, 2.214, 5.986], [1.697, 3.772, 9.403], [0.346, 6.641, 5.828], [4.253, 2.914, 17.426], [7.787, 3.751, 18.626], [0.511, 7.608, 17.894], [2.555, 0.251, 21.184], [7.014, 3.699, 14.234], [7.805, 9.342, 20.705], [4.306, 9.772, 18.53], [6.054, 6.937, 22.719], [4.295, 0.662, 15.088], [4.389, 0.786, 17.156], [9.523, 5.165, 18.984], [8.579, 3.18, 15.369], [9.555, 5.498, 21.195], [2.551, 4.124, 22.669], [7.808, 2.834, 22.292], [5.882, 3.141, 18.405], [4.306, 8.085, 22.29], [4.302, 1.342, 13.058], [0.806, 6.614, 20.903], [4.304, 1.369, 20.899], [4.305, 6.616, 20.901], [2.553, 9.374, 22.652], [4.702, 2.844, 15.41], [7.595, 9.27, 18.526], [9.683, 2.57, 18.938], [5.695, 8.321, 17.919], [2.505, 1.473, 15.351], [-0.14, 2.506, 16.344], [9.553, 6.936, 22.718], [2.555, 5.497, 21.196], [2.538, 0.084, 19.128], [0.998, 9.436, 18.541], [8.832, 1.154, 14.767], [9.455, -0.217, 19.023], [6.054, 5.501, 21.192], [0.691, 1.0, 15.099], [9.559, 1.684, 22.712], [0.525, 6.234, 12.926], [7.805, 8.088, 22.29], [2.485, 2.842, 18.244], [7.81, 4.093, 20.712], [0.809, 1.368, 20.893], [0.8, 9.34, 20.705], [6.142, 0.032, 19.102], [6.057, 9.38, 22.662], [3.684, 9.272, 14.651], [4.31, 9.341, 20.706], [9.56, 4.126, 22.67], [9.668, 6.312, 17.224], [2.555, 1.681, 22.719], [6.456, 5.535, 18.965], [0.894, 5.114, 16.99], [4.3, 4.09, 20.713], [4.304, 2.833, 22.294], [8.023, 4.836, 16.771], [6.055, 4.127, 22.664], [2.41, 6.439, 17.373], [4.299, 7.146, 13.829], [0.911, 3.89, 18.627], [4.159, 5.292, 17.082], [7.804, 6.617, 20.901], [9.557, 0.249, 21.186], [6.055, 1.687, 22.715], [0.805, 8.084, 22.29], [6.055, 0.251, 21.187], [2.557, 6.934, 22.721], [9.554, 9.378, 22.66], [7.806, 1.368, 20.899], [2.48, 3.097, 11.852], [2.267, 5.477, 19.096], [0.808, 2.833, 22.291], [0.805, 4.089, 20.71], [5.192, 3.503, 13.451], [3.071, 4.182, 10.48], [4.17, 5.308, 13.18], [10.373, 5.25, 10.38], [7.607, 8.467, 11.751], [10.037, 8.659, 12.655], [6.129, 6.326, 17.139], [2.155, 8.206, 12.974], [5.086, 7.932, 12.242], [8.072, 7.476, 17.707], [2.889, 8.378, 17.923], [8.465, 6.617, 13.296], [9.47, 1.3, 17.647]]}, "run_times": ["melt and quench of 2 cells with the learned potential PET-MAD, 64 runs (157 atoms): 2,881 to 5,072 s each on 4 vCPUs (AMD EPYC, Intel Xeon).", "r²SCAN relaxation, 128 runs (157 atoms): 194 to 1,286 s each on 16 vCPUs (AMD EPYC, Intel Xeon).", "HSE06 single point, 4 runs (157 atoms): 409 to 692 s each on 16 vCPUs (AMD EPYC)."]}